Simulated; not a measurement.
{"formula": "YNiSn2", "space_group": "Cmcm", "property": "optical response and colour of a metal", "method": {"name": "r²SCAN", "program": "dft", "known_error": "In our tests on 21 metals, its reflectance near 633 nm missed the measured one by 4 percentage points in the median, but by 19 to 28 in copper, TiN and AuAl₂, and in an earlier test by 38 in VN."}, "notes": ["The spectrum is that of independent particles, without local fields or spin–orbit coupling. The free electrons' damping isn't calculated, but taken as 0.1 eV. The transitions between bands are smeared by 0.1 eV, and their lifetimes, which would smooth peaks and dips, are left out.", "A reflectance is a flat surface's at normal incidence, and the colour is that of its mirror reflection in daylight. They and ε are means over polarisations. The film is free-standing and has that mean ε, and the sunlight is AM1.5G. The sphere is far smaller than the wavelength, and a value for a range is a mean over photon energy.", "The lowest plasmon is taken as the first energy at which ε₁ rises through zero with an ε₂ under 2, or under 5 if that zero is sharp. The strongest peak of energy loss can lie far higher. Over 8 eV ε₁ often grazes zero, so the plasmon can be many eV wide, and another zero could have counted. Its energy hasn't been tested against measurement."], "caution": "The crystal's structure or ground state is in some doubt; see the notes after the results.", "values": {"unscreened_plasma_energy_of_free_electrons_eV": 4.11, "least_unscreened_plasma_energy_over_polarisations_eV": 3.41, "polarisation_of_plasmon_and_onset": "along c", "lowest_plasmon_eV": 14.23, "interband_onset_eV": null, "reflectance_percent": {"450 nm": 47, "550 nm": 50, "633 nm": 52, "650 nm": 52}, "permittivity_at_633_nm": {"ε1": 3.3, "ε2": 21}, "interband_ε2": {"0.5 eV": 33, "0.75 eV": 23, "1 eV": 18, "1.25 eV": 22, "1.5 eV": 21, "2 eV": 20, "3 eV": 15, "5 eV": 10}, "colour_CIELAB": {"L*": 76, "a*": 0, "b*": 3, "C*": 3}, "sunlight_absorbed_by_an_opaque_piece_percent": 47, "daylight_through_a_10_nm_film_percent": 24, "width_of_hyperbolic_range_eV": 0.0, "absorption_of_a_small_sphere_in_water_um2_per_um3": {"400 to 700 nm": 14, "700 to 1350 nm": 5.9}, "mean_interband_ε2_from_800_to_2500_nm": 22}, "structure": {"cell": {"a": 4.276, "b": 18.65, "c": 4.387}, "sites": [["Y", "4c", 0, 0.1101, 0.25], ["Ni", "4c", 0, 0.3234, 0.25], ["Sn", "4c", 0, 0.4537, 0.25], ["Sn", "4c", 0, 0.7483, 0.25]], "relaxed_in": "r²SCAN", "starting_structure": "a guess, made by putting other elements into a known structure and scaling its cell"}, "ground_state": {"method": "r²SCAN", "program": "dft", "energy_above_hull_meV_per_atom": 60, "magnetic_order": "none"}, "notes_on_the_results": {"notes": ["The free electrons' plasma energy is 4.11 eV (4.4 along a, 3.4 along b and 4.5 along c). The plasmon is given for light polarised along c, where the crystal conducts best. That polarisation's ε₁ first rises through zero at 0.98 eV, but with an ε₂ of 18 that is too damped to count as a plasmon. The lowest zero that is sharp, or has little loss, is the plasmon at 14.23 eV.", "For light polarised along c, the ε₂ of the transitions between bands is already over 1 at 0.3 eV, the lowest energy that is looked at, so no onset is given. A clear window, in which it stays under 1 just above the plasmon, is looked for only where the plasmon lies under 5 eV.", "At 633 nm, depending on the polarisation, it reflects 48% along a, 55% along b and 53% along c, a contrast of 7 points.", "The absorption of a small sphere of it in water has no strong, clear peak between 0.5 and 5 eV, but rises to 53 μm² per μm³ by 5 eV. The sphere's plasmon needs ε₁ near −3.5 and a small ε₂.", "From 3.11 eV to 4.14 eV, ε₁ is negative for one polarisation and positive for another, and that is the widest of several such stretches. But to count as hyperbolic it has to be larger in size than ε₂ in both, and no such range is 0.05 eV wide. Within that stretch it comes nearest at 3.72 eV, where ε is 2.7 + 12i along a, −3.4 + 11i along b and 2.7 + 16i along c.", "The remaining notes are on the crystal's structure and ground state.", "The crystal lies 60 meV per atom above another structure of this formula, one from the Materials Project in space group Pnma."]}, "run_times": {"this_property": ["r²SCAN single point with independent-particle optics (8 atoms, 360 k-points, 180-point k-mesh for the optics, 128 bands, k·p interpolation between the k-points): 2.3 min on 4 vCPUs (Intel Xeon)."]}}